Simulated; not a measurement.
{"formula": "ZnCl2·3H2O", "space_group": "P-1", "property": "spin–orbit splittings at the band edges", "method": {"name": "r²SCAN with spin–orbit coupling", "program": "dft", "known_error": "In our tests on 11 semiconductors with no atom heavier than tellurium, r²SCAN's split-off energies were typically 5% under the measured ones (in Carrier and Wei, arXiv:cond-mat/0403409), while its gaps are usually too narrow, and its spin splittings have had only one test against measurement (Sakano et al., arXiv:1205.3005)."}, "notes": ["The bands, and so the gap, were made self-consistent with spin–orbit coupling, with no atom moved.", "The crystal has an inversion, which with time reversal keeps every level twofold, so no band's spins are split.", "The remaining notes are on the crystal's structure and ground state.", "In a crystal of molecules, the gap in r²SCAN+rVV10 was typically 35 to 45% narrower than by G₀W₀ in our tests."], "structure": {"cell": {"a": 6.298, "b": 6.513, "c": 14.021, "alpha": 91.69, "beta": 99.3, "gamma": 95.4}, "sites": [["Zn", "1a", 0, 0, 0], ["Zn", "1b", 0, 0, 0.5], ["Zn", "2i", 0.3789, 0.6018, 0.2589], ["O", "2i", 0.075, 0.7097, 0.4571], ["O", "2i", 0.0928, 0.0823, 0.8665], ["O", "2i", 0.0824, 0.7075, 0.9747], ["O", "2i", 0.1076, 0.9517, 0.6465], ["O", "2i", 0.3091, 0.1169, 0.4935], ["O", "2i", 0.3148, 0.0959, 0.0667], ["H", "2i", 0.0123, 0.9065, 0.1913], ["H", "2i", 0.0371, 0.6423, 0.393], ["H", "2i", 0.0781, 0.6619, 0.9077], ["H", "2i", 0.0519, 0.8269, 0.6746], ["H", "2i", 0.178, 0.6318, 0.496], ["H", "2i", 0.2049, 0.1961, 0.8671], ["H", "2i", 0.2114, 0.6601, 0.0119], ["H", "2i", 0.2642, 0.9618, 0.6656], ["H", "2i", 0.3613, 0.2434, 0.0728], ["H", "2i", 0.361, 0.0448, 0.1306], ["H", "2i", 0.3657, 0.0898, 0.4344], ["H", "2i", 0.3556, 0.26, 0.5153], ["Cl", "2i", 0.0319, 0.462, 0.2487], ["Cl", "2i", 0.379, 0.9517, 0.2816], ["Cl", "2i", 0.4206, 0.5337, 0.6168], ["Cl", "2i", 0.4958, 0.5667, 0.1158]], "relaxed_in": "r²SCAN+rVV10", "starting_structure": "a measured one from the Crystallography Open Database"}, "values": {"r²SCAN_gap_without_the_coupling_eV": 5.04, "r²SCAN_gap_with_the_coupling_eV": 5.03, "valence_top_at": "Γ", "conduction_bottom_at": "Γ", "valence_spin_splitting_meV": 0, "valence_spin_splitting_coefficient_α_eV_Å": 0, "conduction_spin_splitting_meV": 0, "conduction_spin_splitting_coefficient_α_eV_Å": 0}, "ground_state": {"method": "r²SCAN+rVV10", "program": "dft", "energy_above_hull_meV_per_atom": 0, "magnetic_order": "none"}, "notes_on_the_results": {"notes": ["Without the coupling, neither edge is a threefold level that lies clear of the other bands, so no split-off energy is given."]}, "run_times": {"this_property": ["r²SCAN single point, 2 runs (48 atoms): 10 s (24 k-points) and 19 s (72 k-points) on 16 vCPUs (AMD EPYC).", "r²SCAN single point with band energies, 2 runs (48 atoms, 24 k-points): 12 s (bands at 29 k-points) and 28 s (bands at 78 k-points) on 16 vCPUs (AMD EPYC).", "r²SCAN+SOC single point with band energies (48 atoms, 24 k-points, with a search for the band edges over many further k-points): 34 s on 16 vCPUs (AMD EPYC).", "Together these used 27 vCPU-minutes."]}}